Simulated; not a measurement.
{"formula": "La4Mg3Fe", "space_group": "P4/mmm", "property": "electric field gradients and quadrupole couplings", "method": {"name": "r²SCAN", "program": "dft", "known_error": "In our tests on 74 crystals, none a known magnet or with a U, 83 quadrupole couplings lay typically 10% from the measured ones, but small ones can be far off, and in four salts with nearly degenerate d orbitals Fe's Mössbauer splittings were mostly 1.6 to 3 times too large."}, "notes": ["The gradients are for atoms at rest. Vzz is the tensor's principal value of largest size. A coupling is the size of eQVzz/h, for the isotope's tabulated quadrupole moment Q (Stone, IAEA, INDC(NDS)-0833, 2021). A site's number counts its element's sites in the structure's order.", "The gradients are those of the magnetic state, whose order, uneven filling of the orbitals or slight distortion can give a site a gradient or an asymmetry that the structure's symmetry forbids. Where it makes a site's atoms differ, the largest is given. An NQR line leaves out the hyperfine field of that order, which would split it.", "The remaining notes are on the crystal's structure and ground state.", "r²SCAN puts the magnetic metals Cr, Fe and Co too low in energy beside many of their compounds, so one that has been made can seem unstable, most of all where that element is among its competing phases.", "r²SCAN can give a metal moments that are too large, or that the real one lacks, and can choose the wrong order."], "caution": "Some of these results are doubtful; see the notes after them.", "structure": {"cell": {"a": 3.844, "c": 16.14}, "sites": [["La", "2g", 0, 0, 0.1293], ["La", "2g", 0, 0, 0.3944], ["Mg", "1c", 0.5, 0.5, 0], ["Mg", "2h", 0.5, 0.5, 0.259], ["Fe", "1d", 0.5, 0.5, 0.5]], "relaxed_in": "r²SCAN", "starting_structure": "a guess, made by putting other elements into a known structure and scaling its cell"}, "values": {"sites": {"La1": {"Vzz_1e21_V_per_m2": -3.33, "asymmetry": 0.0, "Vzz_axis": "along c", "isotope": "139La", "quadrupole_coupling_size_MHz": 16.6, "highest_NQR_line_MHz": 3.55}, "La2": {"Vzz_1e21_V_per_m2": 1.15, "asymmetry": 0.0, "Vzz_axis": "along c (towards a neighbouring La)", "isotope": "139La", "quadrupole_coupling_size_MHz": 5.72, "highest_NQR_line_MHz": 1.23}, "Mg1": {"Vzz_1e21_V_per_m2": 0.09, "asymmetry": 0.0, "isotope": "25Mg", "quadrupole_coupling_size_MHz": 0.41, "highest_NQR_line_MHz": 0.123}, "Mg2": {"Vzz_1e21_V_per_m2": 0.15, "asymmetry": 0.0, "isotope": "25Mg", "quadrupole_coupling_size_MHz": 0.706, "highest_NQR_line_MHz": 0.212}, "Fe": {"Vzz_1e21_V_per_m2": 7.29, "asymmetry": 0.0}}}, "ground_state": {"method": "r²SCAN", "program": "dft", "energy_above_hull_meV_per_atom": 109, "magnetic_order": "antiferromagnetic"}, "notes_on_the_results": {"notes": ["At La2, a coarser mesh of k-points changes the gradient by 7%.", "At Mg1, Mg2 and Fe, a coarser mesh of k-points may change the gradient by up to a quarter, or by 0.04 × 10²¹ V/m² where it is small.", "The remaining notes are on the crystal's structure and ground state.", "The crystal's relaxation moved far from the starting structure."]}, "run_times": {"this_property": ["r²SCAN single point with electric field gradients, 2 runs (16 atoms, spin-polarised): 42 s (196 k-points) and 83 s (392 k-points) on 16 vCPUs (AMD EPYC)."]}}